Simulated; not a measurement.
{"formula": "Ba2Ag2ThSe5", "space_group": "C2/m", "property": "spin–orbit splittings at the band edges", "method": {"name": "r²SCAN with spin–orbit coupling", "program": "dft", "known_error": "In our tests on 11 semiconductors with no atom heavier than tellurium, r²SCAN's split-off energies were typically 5% under the measured ones (in Carrier and Wei, arXiv:cond-mat/0403409), while its gaps are usually too narrow, and its spin splittings have had only one test against measurement (Sakano et al., arXiv:1205.3005)."}, "notes": ["The bands, and so the gap, were made self-consistent with spin–orbit coupling, with no atom moved.", "The crystal has an inversion, which with time reversal keeps every level twofold, so no band's spins are split.", "Coordinates of k are in the reciprocal axes of the conventional cell.", "The remaining notes are on the crystal's structure and ground state.", "r²SCAN+rVV10 puts Cu's and Ag's filled d levels too high, so such a compound's gap is typically 0.6 to 1.1 eV too narrow, and can close."], "structure": {"cell": {"a": 14.374, "b": 4.391, "c": 10.209, "beta": 117.76}, "sites": [["Ag", "4i", 0.4297, 0, 0.6944], ["Ba", "4i", 0.1677, 0, 0.7091], ["Th", "2a", 0, 0, 0], ["Se", "2d", 0, 0.5, 0.5], ["Se", "4i", 0.1684, 0, 0.302], ["Se", "4i", 0.383, 0, 0.0556]], "relaxed_in": "r²SCAN+rVV10", "starting_structure": "a calculated one, made by putting other elements into a structure from the Materials Project or the Crystallography Open Database and relaxing it with the learned potential PET-OMat"}, "values": {"r²SCAN_gap_without_the_coupling_eV": 1.33, "r²SCAN_gap_with_the_coupling_eV": 1.29, "valence_top_at": "Γ", "conduction_bottom_at": "zone-boundary point k = (1, 0, 0)", "valence_spin_splitting_meV": 0, "valence_spin_splitting_coefficient_α_eV_Å": 0, "conduction_spin_splitting_meV": 0, "conduction_spin_splitting_coefficient_α_eV_Å": 0}, "ground_state": {"method": "r²SCAN+rVV10", "program": "dft", "energy_above_hull_meV_per_atom": 0, "magnetic_order": "none"}, "notes_on_the_results": {"notes": ["Without the coupling, neither edge is a threefold level that lies clear of the other bands, so no split-off energy is given."]}, "run_times": {"this_property": ["r²SCAN single point, 2 runs (10 atoms): 6 s (36 k-points) and 28 s (144 k-points) on 4 vCPUs (Intel Xeon 6975P-C).", "r²SCAN single point with band energies, 2 runs (10 atoms, 36 k-points): 8 s (bands at 12 k-points) and 18 s (bands at 89 k-points) on 4 vCPUs (Intel Xeon 6975P-C).", "r²SCAN+SOC single point with band energies (10 atoms, 36 k-points, with a search for the band edges over many further k-points): 23 s on 16 vCPUs (Intel Xeon).", "Together these used 10 vCPU-minutes."]}}